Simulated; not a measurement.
{"film": "amorphous In–Ga–Zn oxide (In:Ga:Zn = 2:1:1)", "defect": "an oxygen vacancy", "series": "Oxygen vacancies in amorphous In–Ga–Zn oxide (In:Ga:Zn = 2:1:1), from site to site", "method": "Plane-wave PAW DFT in our DFT code, at the one k-point (¼, ¼, ¼) and at the film's own fixed lattice. r²SCAN found the structures, with the middle of a smooth cutoff at 330 eV in the searches and then at 540 eV. HSE06, DD-PBE0 and HISS are single points at those structures, at 510 eV. DD-PBE0 has 1/ε∞ = 0.267 of exact exchange, by the film's calculated ε∞, and HISS is a double range-separated hybrid. An even number of electrons was relaxed without spin, and then tested for a lower magnetic state in r²SCAN, but in the hybrids only at saddles with a narrow gap. \"HSE06, relaxed\" is no single point, but has each structure converged again in HSE06. At each charge DFT relaxed starting structures about the site, and for a full shell that stayed there a learned potential proposed more. The lowest form at the site was taken, which needn't be the lowest in the cell. Where hops were searched, it then settled, step by step, into any lower minimum that it reaches with its electrons kept, either over less than 0.2 eV or, if that minimum is no hop away, by a way no higher than its lowest hop. Values are for the settled form unless they say otherwise. A vacancy lies at that O site of the perfect film which is left over when all O are matched to those by the least movement, so it can move while trapped electrons stay on some of the same metals. An ionised one often settles at another site, and its main level then includes that move. Annealing, which wasn't done, would let an ionised one find lower sites and the glass close up further about it, and so raise its levels. A formation energy has the Fermi level at the conduction edge, counts O from ½O₂ and H from ½H₂ at rest, and has Kumagai and Oba's correction for a charge's images. A level (q/q′) is the Fermi level at which those charges tie. Levels are counted from the same method's conduction edge in the perfect cell, with its atoms at rest, so a negative one is in the gap and a positive one in the band. That edge is at Γ, from a 2×2×2 mesh. Electrons that spread over more than a quarter of the atoms are the band's, and give no value. Atoms' shares and charges, lengths and harmonic wavenumbers are r²SCAN's. A free energy adds the ideal gas and three modes for each atom that comes or goes, and no other change in the film's vibrations or edges. To see whether the glass itself had relaxed, each full shell's form was undone, with any missing O put back in the best of up to 25 holes. A form one hop away wasn't, and may include such a gain. It's the end of one of the lowest few hops, and others may end lower. In, Ga and Zn count as bonded to O within 2.65, 2.35 and 2.5 Å, and to H within 2.45, 2.2 and 2.25. A bond to O is broken or made if it passes that by 0.15 Å on both sides. Coordinates are in Å from the O, the vacant site, the H or the middle of two H.", "film's_making": "The film is modelled by 8 cubic, periodic and stoichiometric cells of 171 atoms, with no surface and no hydrogen of their own. A learned potential cooled each from a melt, at 10 K/ps from 1,900 to 700 K, at no pressure. r²SCAN relaxed the cells to zero pressure, though a cube keeps a shear stress of about 1 GPa, and aged them: it put a vacancy (neutral, and +2) or a proton at each O, or a hydride beside each metal atom, relaxed, undid that and relaxed again, and kept any form that was over 0.04 eV lower with no O–O or metal–metal bond. A wider search can still find lower ones. A sputtered or ALD film isn't made so, and its structure may differ.", "known_errors": "At 34 sites r²SCAN's search was repeated with twice the effort and another seed. Of their 60 forms, 49 kept their energy within 0.05 eV. Seven came out lower, by up to 0.4 eV (about 30% of r²SCAN's gap), and four higher, by up to 0.75. Forms in five compositions were relaxed again in cells eight times as large, in r²SCAN at the lower cutoff and with no new search. Some bare vacancies then gave their electrons to the band, and fell by 0.4 to 1.5 eV (30% of r²SCAN's gap or more), so the small cell can hold forms that a film wouldn't. They were all three neutral ones whose filled level lay within 0.3 eV of the conduction edge, three of 13 from there to 0.7, and seven of nine at +1 within 0.6, but none of 13 deeper forms. With electrons kept at the defect, 39 levels moved by 0.05 eV (root mean square; 4% of that gap), and 81 formation energies by 0.06, but 20 others, in which more than five atoms move over 0.5 Å, by 0.18 (15%). At the same structures, 16 r²SCAN levels differed in VASP by 0.04 eV, and 40 formation energies by 0.07 (root mean squares; 3 and 5% of the gap). From each method's conduction edge, 29 levels lay on average 0.57 eV higher in r²SCAN than in the RPA with G₀W₀'s edge, and 0.40 higher in HSE06 (19 and 14% of G₀W₀'s gap). DD-PBE0's and HISS's differed from the RPA's by 2 and 5% of it (root mean squares), though their gaps are 17% wider. Where the ionised vacancy barely stays at its site, how far it settles depends on the search. ", "lab_check": "We found no measured thermodynamic level or formation energy of this defect in an amorphous film, so those and their trends with composition are unchecked. In crystalline ZnO, each method makes the vacancy deep, with no stable +1 charge, as is observed. Its filled level's depth there was 32% (1.0 eV) less than its absorption peak's energy in HSE06, which misses our bar of 0.8 eV, and 9 to 11% less in DD-PBE0 and HISS. With no bar set, 53 neutral vacancies' filled levels in amorphous InGaZnO₄ were compared with the mean optical depths of states in two sorts of transistor, which were put down to vacancies only by comparison with DFT. On average HSE06's were 17 and 31% too shallow, DD-PBE0's 36 and 13% too deep, and HISS's within 15%. HSE06's gap of amorphous InGaZnO₄ is 21% under measured ones, and DD-PBE0's and HISS's are 8 to 9% over.", "cell": {"atoms": "In36 Ga18 Zn18 O99", "side_Å": 12.94, "film's_density_g/cm³": 6.1}, "site": "cell 8, site 147 (InGa2Zn), an O that was chosen at random, apart from its cell's others", "that_O_in_the_perfect_film": {"its_metals_(and_how_many_O_each_has)": "Ga at 1.86 Å (5 O), Ga at 1.88 Å (5 O), Zn at 2.10 Å (4 O), In at 2.14 Å (6 O)", "Bader_charge_e": -1.32, "electron's_potential_energy_over_the_mean_at_O_eV": -0.79, "atoms_within_3.5_Å_xyz": "O 0.00 0.00 0.00; Ga 1.17 0.59 1.32; Ga -0.09 -1.84 -0.35; Zn -1.80 -0.06 1.07; In 0.41 1.59 -1.37; O -0.86 1.01 2.35; O 1.30 2.34 0.52; O -1.51 -2.00 1.19; O 2.77 -0.02 0.50; O -1.69 -1.76 -1.40; O -0.80 0.70 -2.81; O 0.84 -2.08 -2.08; O 1.40 -2.70 0.44; O -3.18 0.46 -0.22; O 1.64 -0.30 2.84; O -1.48 2.98 -0.31; O 2.33 1.04 -2.28"}, "cell's_gap_eV": {"r²SCAN": 1.18, "HSE06": 2.25, "DD-PBE0": 3.1, "HISS": 3.16, "HSE06, relaxed": 2.33}, "calculated_static_permittivity_in_the_correction": 13.8, "charges": [{"charge": "+2", "starting_structures": "30, of which 5 went to another place or bonding", "has_settled_at_another_O_site": {"its_metals_(and_how_many_O_each_has)": "Ga at 1.90 Å (5 O), In at 2.05 Å (6 O), In at 2.07 Å (6 O)", "Bader_charge_e": -1.31, "electron's_potential_energy_over_the_mean_at_O_eV": 0.35}, "from_the_chosen_site_Å": 2.81, "film's_change": {"furthest_move": "O by 2.77 Å", "move_over_0.5_Å": "4 O, 1 In and 1 Ga", "bonds_broken": "4 In–O and 1 Ga–O", "bonds_made": "3 In–O, 2 Ga–O and 1 Zn–O"}, "atoms_within_3.5_Å_xyz": "In 0.61 -1.67 0.97; O -0.86 -0.31 1.98; O 2.15 -0.66 -0.16; In 1.35 0.30 -1.86; Ga -2.03 0.83 1.19; O 1.70 2.06 -0.65; O -1.47 2.33 0.16; O -2.75 0.06 -0.38; O -0.48 1.00 -2.57; O -1.35 -2.58 -0.05; O 1.73 -0.29 2.48; In 2.76 1.05 1.02; O 0.80 -1.51 -2.83; In -2.37 1.63 -1.78; O 1.23 -3.18 -0.41; Ga -2.87 -1.77 -0.81; O 1.37 2.44 2.05; In 0.40 3.44 0.29", "formation_energy_eV": {"r²SCAN": 2.38, "HSE06": 2.54, "DD-PBE0": 3.31, "HISS": 3.67, "HSE06, relaxed": 2.6}, "of_which_the_images'_correction_in_r²SCAN_eV": 0.38, "a_lower_form_one_hop_away": {"hop": "the vacancy moves", "barrier_in_r²SCAN_eV": 1.19, "formation_energy_eV": {"r²SCAN": 1.74, "HSE06": 1.81, "DD-PBE0": 2.57, "HISS": 2.81, "HSE06, relaxed": 1.87}}, "formation_energy_at_the_chosen_site,_before_it_settles_eV": {"r²SCAN": 4.04, "HSE06": 4.29, "DD-PBE0": 5.07, "HISS": 5.5, "HSE06, relaxed": 4.33}}, {"charge": "+1", "starting_structures": "6, of which 4 gave electrons to the conduction band", "trapped_electrons": {"of_the_highest_filled_level": "Ga with 4 O has 15% (and gains 0.31 e), Ga with 4 O has 11% (and gains 0.25 e), In with 4 O has 9% (and gains 0.19 e)", "closest_of_those_metals": "Ga–In at 2.97 Å, against 2.97 in the perfect film"}, "film's_change": {"furthest_move": "Zn by 0.67 Å", "move_over_0.5_Å": "1 Zn", "bonds_broken": "1 Zn–O", "bonds_made": "1 Zn–O"}, "trapped_electrons'_Kohn–Sham_level_eV": {"r²SCAN": -0.72, "HSE06": -1.26, "DD-PBE0": -2.04, "HISS": -1.83, "HSE06, relaxed": -1.25}, "formation_energy_eV": {"r²SCAN": 4.84, "HSE06": 4.94, "DD-PBE0": 5.37, "HISS": 5.87, "HSE06, relaxed": 4.97}, "of_which_the_images'_correction_in_r²SCAN_eV": 0.1}, {"charge": "0", "starting_structures": "35", "trapped_electrons": {"in_a_bond_whose_level_is_mixed_with_r²SCAN's_highest_valence_state,_or_lies_under_it": "Ga with 3 O (and gains 0.66 e), Ga with 4 O (and gains 0.52 e)", "closest_of_those_metals": "Ga–Ga at 2.56 Å, against 3.21 in the perfect film"}, "film's_change": {"furthest_move": "Ga by 0.36 Å"}, "atoms_within_3.5_Å_xyz": "Ga 1.09 0.33 1.08; Ga 0.02 -1.56 -0.27; In 0.45 1.61 -1.38; Zn -2.03 -0.13 1.24; O 1.26 2.24 0.51; O -1.62 -1.64 -1.28; O -1.08 1.02 2.36; O -1.56 -1.97 1.30; O 2.82 -0.10 0.45; O -0.80 0.71 -2.74; O 0.88 -1.96 -2.03; O 1.42 -2.70 0.44; O 1.54 -0.26 2.78; O -3.21 0.48 -0.18; O -1.50 2.97 -0.32; O 2.35 1.04 -2.31", "trapped_electrons'_Kohn–Sham_level_eV": {"HSE06": -1.93, "DD-PBE0": -2.73, "HISS": -2.61, "HSE06, relaxed": -1.97}, "formation_energy_eV": {"r²SCAN": 4.29, "HSE06": 4.1, "DD-PBE0": 4.15, "HISS": 4.56, "HSE06, relaxed": 4.09}, "a_lower_form_one_hop_away": {"hop": "the vacancy moves", "barrier_in_r²SCAN_eV": 0.64, "formation_energy_eV": {"r²SCAN": 3.04, "HSE06": 2.84, "DD-PBE0": 2.91, "HISS": 3.38, "HSE06, relaxed": 2.82}}}], "level_(+2/0)_from_the_conduction_edge_eV": {"r²SCAN": 0.95, "HSE06": 0.78, "DD-PBE0": 0.42, "HISS": 0.45, "HSE06, relaxed": 0.74}, "that_level_with_the_lower_forms_one_hop_away_eV": {"r²SCAN": 0.65, "HSE06": 0.52, "DD-PBE0": 0.17, "HISS": 0.29, "HSE06, relaxed": 0.47}, "stable_charge_at_the_conduction_edge,_before_any_hop": {"r²SCAN": "+2", "HSE06": "+2", "DD-PBE0": "+2", "HISS": "+2", "HSE06, relaxed": "+2"}, "those_methods_agree_on_it": true, "levels_with_every_charge_at_the_chosen_site_eV": {"(+2/0)": {"r²SCAN": 0.13, "HSE06": -0.1, "DD-PBE0": -0.46, "HISS": -0.47, "HSE06, relaxed": -0.12}, "(+2/+1)": {"r²SCAN": 0.81, "HSE06": 0.65, "DD-PBE0": 0.29, "HISS": 0.37, "HSE06, relaxed": 0.63}, "(+1/0)": {"r²SCAN": -0.56, "HSE06": -0.84, "DD-PBE0": -1.22, "HISS": -1.31, "HSE06, relaxed": -0.88}}, "correlation_energy_U_there,_the_second_electron's_level_less_the_first's_eV": {"r²SCAN": -1.36, "HSE06": -1.49, "DD-PBE0": -1.51, "HISS": -1.67, "HSE06, relaxed": -1.51}, "notes": ["At charge +2, the film doesn't go back once the defect is undone, but in r²SCAN stays 0.21 eV over where it began."], "note_on_the_runs": "A run of rough relaxations has up to four, with the time of all and the steps of the longest.", "run_times": ["rough r²SCAN relaxations of a search, in our DFT code, 43 runs (170 to 171 atoms): 51 to 737 s each on 8 vCPUs (AMD EPYC, Intel Xeon).", "relaxations with a learned potential, and not DFT, 2 runs (170 atoms): 5 s each on one shared H100.", "r²SCAN relaxation and single point, in our DFT code, 6 runs (170 to 171 atoms): 217 to 328 s each on 8 vCPUs (AMD EPYC).", "single points in HSE06, DD-PBE0, HISS, with the search for lower states, in our DFT code, 5 runs (170 to 171 atoms): 45 to 162 s each on one H200.", "HSE06 relaxation and single point, in our DFT code, 5 runs (170 to 171 atoms): 24 to 73 s each on one H200.", "rough r²SCAN relaxations of a search, in our DFT code, 3 runs (170 atoms): 315 to 718 s each on 4 vCPUs (AMD EPYC, Intel Xeon).", "the molecule O₂ in each method, in our DFT code (2 atoms): 291 s on 8 vCPUs (AMD EPYC).", "r²SCAN force constants by finite differences, in our DFT code (171 atoms): 293 s on 8 vCPUs (AMD EPYC).", "single points in r²SCAN, HSE06, DD-PBE0, HISS, with the search for lower states, in our DFT code (171 atoms): 142 s on one H100.", "single points in HSE06, with the search for lower states, in our DFT code (171 atoms): 44 s on one H200."]}